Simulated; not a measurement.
{"formula": "Ba2CeThP4", "space_group": "P2/m", "property": "refractive index and optical absorption", "method": {"name": "r²SCAN+rVV10 by independent particles, moved to HSE06's gap, without excitons, local fields, phonons or spin–orbit coupling", "program": "dft", "known_error": "In our tests on 54 crystals with direct gaps over 1.2 eV, it missed the refractive index measured below the gap by 3% on average, while Abbe numbers were about a quarter too high, and absorption near the edge was often only half the measured."}, "notes": ["r²SCAN+rVV10 misplaces the f levels of Ce, so the transitions from or to them are unreliable.", "The onsets share the error of HSE06's gap. In our three tests on gaps that end in an empty f level, HSE06 without spin–orbit coupling lay 0 to 1.1 eV above the measured optical gap.", "The remaining notes are on the crystal's structure and ground state.", "r²SCAN leaves the 4f electron of trivalent Ce at the Fermi level, which can make an insulator a metal. A partly filled 4f shell has several states in r²SCAN, and a calculation can end in one that is up to 0.1 eV per atom above the lowest."], "caution": "Some of these results are doubtful; see the notes after them.", "values": {"refractive_index_at_long_wavelengths": 3.56, "electronic_permittivity": 12.6, "refractive_index_at_589_nm": 2.83, "refractive_index_at_589_nm_by_polarisation": {"along b": 2.77, "at 3° from a": 2.85, "nearly perpendicular to the ab plane": 2.9}, "birefringence_at_long_wavelengths": 0.301, "birefringence_at_589_nm": 0.129, "abbe_number": null, "onset_of_direct_absorption_at_1_per_μm_eV": 0.98, "onset_above_band_gap_eV": 0.11, "onset_of_direct_absorption_at_10_per_μm_eV": 1.12, "direct_absorption_at_589_nm_per_μm": 31, "efficiency_of_an_ideal_solar_cell_0.5_μm_thick_by_direct_absorption_percent": 26.9}, "structure": {"cell": {"a": 7.441, "b": 4.298, "c": 7.727, "beta": 108.75}, "sites": [["Ba", "1a", 0, 0, 0], ["Ba", "1e", 0.5, 0.5, 0], ["Ce", "1f", 0, 0.5, 0.5], ["Th", "1g", 0.5, 0, 0.5], ["P", "2m", 0.2322, 0, 0.7061], ["P", "2n", 0.2606, 0.5, 0.2906]], "relaxed_in": "r²SCAN+rVV10", "starting_structure": "a calculated one from the Alexandria database"}, "ground_state": {"method": "r²SCAN+rVV10", "program": "dft", "energy_above_hull_meV_per_atom": 20, "magnetic_order": "none"}, "notes_on_the_results": {"notes": ["Every transition is moved up by 0.19 eV, which makes the least direct gap 0.89 eV, as in HSE06. That is also its band gap, to within 0.02 eV.", "The transition across r²SCAN+rVV10's least direct gap, at Γ, is weak: its Kane energy 2|p|²/m is 0.27 eV, as a mean over polarisations. That is summed over the 2 transitions within about 0.03 eV of the lowest. The first transition at that point whose mean Kane energy is 1 eV or more lies 0.13 eV higher.", "The polarisations' onsets lie close together: their spread, from where one reaches 1 per μm to where all do, is 0.05 eV.", "Up to 8 eV, the mean ε₂, smoothed by 0.1 eV, has peaks of 13 at 1.6 eV and 8.2 at 5.9 eV.", "Light of 589 nm lies above the direct gap, so the index there is the real part of a complex one, which we haven't tested and which can change fast with the wavelength. The mean index doesn't rise from 656 nm to 486, where it is 3.10 and 2.87, so it has no Abbe number.", "Sunlight (AM1.5G) offers 52.1 mA/cm² above the band gap of 0.87 eV, of which a film 500 nm thick on a mirror, with no reflection at its front, absorbs 49.9. With only the radiative loss of a perfect absorber with that gap, a film's efficiency would be 26.9%.", "Spin–orbit coupling, which is left out, narrows the least direct gap by 0.06 eV, and may move the onsets by as much.", "The remaining notes are on the crystal's structure and ground state.", "At its size, the gap in r²SCAN+rVV10 is typically 20 to 40% too narrow, by our tests, and can be under half the real one.", "Its Ce comes out tetravalent, with no moment, which is doubtful in a compound without N, O, F or Cl: in our tests Ce was trivalent in all 30 such compounds that had a gap and a measured structure, though most of their formulas ask for that. So the real crystal, if it exists, may have moments on Ce, and then a narrower gap or none, whatever the method's usual error."]}, "run_times": {"this_property": ["HSE06 single point with band energies (8 atoms, 72 k-points, bands at 6 k-points): 86 s on 16 vCPUs (AMD EPYC).", "r²SCAN+rVV10 single point with independent-particle optics (8 atoms, 140 k-points, 70-point k-mesh for the optics, 108 bands, k·p interpolation between the k-points): 1.8 min on 4 vCPUs (Intel Xeon).", "r²SCAN+rVV10 single point with independent-particle optics (8 atoms, 140 k-points, 1 k-point for the optics, 48 empty bands): 78 s on 4 vCPUs (Intel Xeon).", "Together these used 35 vCPU-minutes."]}}